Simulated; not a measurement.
{"formula": "AlSnSbO6", "space_group": "P-31c", "property": "Bader charges", "method": {"name": "r²SCAN, with Bader's analysis of the density", "program": "our DFT code", "known_error": "In our tests on over 100 crystals, our DFT code's and VASP's mean charges of an element differed by 0.01 e in the median, and by about 0.3 e at most, in perchlorates, where our DFT code's match a calculation with all the electrons."}, "notes": ["A Bader charge is not an oxidation state: in a salt it's usually smaller, and in an alloy it also counts how the atoms share the space.", "Our own script averages the atoms' charges, and gives any maximum of the density on a bond between two like atoms of a non-metal or metalloid to those atoms.", "The values leave out spin–orbit coupling.", "The remaining notes are on the crystal's structure and ground state.", "The gap in r²SCAN is typically 20 to 30% too narrow, by our tests."], "values": {"mean_charges_e": {"Al": 2.59, "Sn": 2.65, "Sb": 3.1, "O": -1.39}, "mean_basin_volumes_Å3": {"Al": 3.1, "Sn": 10.0, "Sb": 8.7, "O": 12.3}}, "structure": {"cell": {"a": 4.997, "c": 8.867}, "sites": [["Al", "2c", "1/3", "2/3", 0.25], ["Sn", "2b", 0, 0, 0], ["Sb", "2d", "2/3", "1/3", 0.25], ["O", "12i", 0.0113, 0.3521, 0.1323]], "relaxed_in": "r²SCAN", "starting_structure": "a calculated one from the Alexandria database"}, "ground_state": {"method": "r²SCAN", "program": "our DFT code", "energy_above_hull_meV_per_atom": 42, "magnetic_order": "none"}, "run_times": {"this_property": ["Our DFT code, r²SCAN single point with Bader charges (18 atoms, 320 k-points): 19 s on 4 vCPUs (AMD EPYC)."]}}